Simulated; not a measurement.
{"series": "Gases in amorphous GeO₂", "what_changes": "the gas", "about": "These values are gathered from the members' own records, and the series may have further members that aren't given here. A pair of members is compared in the methods that have both. The methods disagree on it if two put it in opposite orders, each by more than any stated margin, and it's otherwise too close to tell if one is within that margin. Signs are counted likewise. A percentage is null where the mean size is within the margin. Agreement between methods doesn't show that they're right.", "quantities": [{"quantity": "the energy of solution at the lowest site, above the free gas, in eV", "methods_and_checks": ["Plane-wave PAW DFT in VASP 6.6.1, at Γ, as medians over up to five periodic amorphous cells of about 100 to 150 atoms, each with one whole, neutral molecule or atom of the gas. The cells were quenched by a learned potential, or built by bond switching with an assumed chemistry, and then relaxed by DFT. A learned potential proposed the sites and paths, with N₂ standing in for O₂ and NO, and r²SCAN+rVV10 converged those that decide. The other methods are single points at its structures, and r²SCAN alone lacks long-range dispersion. There is no zero-point or thermal term. Only the whole gas is followed. One that reacts with a film may be held more tightly, or pass through in another form, which these values leave out. r²SCAN+rVV10's medians, with zero-point energy, were compared with measurements by marks that were set beforehand. For He, Ne, H₂, O₂, Ar and N₂ in plain, melt-quenched amorphous SiO₂ they're 0.07 eV from silica glass's heats of solution on average, and five bind too strongly. That passes the mark of 0.1 eV, but is 64% of their mean size, so it shows little more than that they're small. SiO₂ of ordinary density that was built by bond switching does the same. No other member was checked."], "members": [{"member": "He", "note": "In 5 of 5 cells, r²SCAN+rVV10 gives -0.04, -0.03, -0.04, -0.04 and -0.05.", "r²SCAN+rVV10": -0.04, "rev-vdW-DF2": -0.05, "PBE0-D3(BJ)": -0.04, "r²SCAN": 0.0}, {"member": "Ar", "note": "In 5 of 5 cells, r²SCAN+rVV10 gives -0.26, -0.24, -0.22, -0.23 and -0.31.", "r²SCAN": -0.06}, {"member": "H₂", "note": "In 5 of 5 cells, r²SCAN+rVV10 gives -0.15, -0.11, -0.13, -0.15 and -0.16.", "PBE0-D3(BJ)": -0.14, "r²SCAN": -0.06}, {"member": "HF", "note": "In 5 of 5 cells, r²SCAN+rVV10 gives -0.70, -0.71, -0.64, -0.79 and -0.66.", "rev-vdW-DF2": -0.53, "PBE0-D3(BJ)": -0.5, "r²SCAN": -0.51}, {"member": "H₂O", "note": "In 5 of 5 cells, r²SCAN+rVV10 gives -0.93, -1.01, -0.75, -1.37 and -0.95.", "r²SCAN+rVV10": -0.95, "rev-vdW-DF2": -0.81, "PBE0-D3(BJ)": -0.77}, {"member": "NH₃", "note": "In 5 of 5 cells, r²SCAN+rVV10 gives -1.36, -1.45, -1.22, -1.91 and -1.23.", "r²SCAN+rVV10": -1.36, "PBE0-D3(BJ)": -1.24, "r²SCAN": -1.14}, {"member": "N₂", "note": "In 5 of 5 cells, r²SCAN+rVV10 gives -0.29, -0.28, -0.26, -0.26 and -0.36.", "r²SCAN+rVV10": -0.28, "rev-vdW-DF2": -0.25, "PBE0-D3(BJ)": -0.26, "r²SCAN": -0.07}, {"member": "O₂", "note": "In 5 of 5 cells, r²SCAN+rVV10 gives -0.28, -0.28, -0.30, -0.30 and -0.35.", "r²SCAN+rVV10": -0.3, "rev-vdW-DF2": -0.22, "r²SCAN": -0.08}]}, {"quantity": "the barrier to permeation, which is the highest energy on the lowest endless path minus the free gas's, in eV", "methods_and_checks": ["Plane-wave PAW DFT in VASP 6.6.1, at Γ, as medians over up to five periodic amorphous cells of about 100 to 150 atoms, each with one whole, neutral molecule or atom of the gas. The cells were quenched by a learned potential, or built by bond switching with an assumed chemistry, and then relaxed by DFT. A learned potential proposed the sites and paths, with N₂ standing in for O₂ and NO, and r²SCAN+rVV10 converged those that decide. The other methods are single points at its structures, and r²SCAN alone lacks long-range dispersion. There is no zero-point or thermal term. Only the whole gas is followed. One that reacts with a film may be held more tightly, or pass through in another form, which these values leave out. r²SCAN+rVV10's medians, with zero-point energy, were compared with measurements by marks that were set beforehand. Plain, melt-quenched amorphous SiO₂ passes, against silica glass. For He, Ne, H₂, O₂, Ar and N₂ the barriers to diffusion are off by 0.11 eV (14%) on average, and the permeabilities, at 200 to 1,000 °C, by a factor of 5. With Kr too, the permeabilities' activation energies are off by 0.16 eV (19%). Ar's barriers are too high, and O₂'s and N₂'s too low. SiO₂ of ordinary density that was built by bond switching is too open: its permeabilities are about 30 times too high, and their activation energies just miss their mark of 25%. A looser set of four barriers to diffusion, whose real films may differ from these cells, is off by 44%, and misses its mark of 35%. He's in amorphous ZrSiO₄ is within 1%, and water's is too low by under 10% in SiO₂ and by about a quarter in porous SiCOH, but H₂'s in hydrogenated carbon is six times too high. Against membranes that probably have pores or defects, with no mark, the activation energies of He and H₂ in SiC:H are six to eight times too high, and in the most methylated SiCOH, He's is about 20% too high and CO₂'s a third of the measured one. So a deposited film may pass a gas far more easily than these cells do. No other member was checked."], "members": [{"member": "He", "note": "In 5 of 5 cells, r²SCAN+rVV10 gives 0.16, 0.12, 0.42, 0.17 and 0.42.", "r²SCAN+rVV10": 0.17, "rev-vdW-DF2": 0.23, "r²SCAN": 0.22}, {"member": "Ar", "note": "In 5 of 5 cells, r²SCAN+rVV10 gives 0.94, 0.55, 1.52, 0.74 and 1.61.", "rev-vdW-DF2": 1.06, "PBE0-D3(BJ)": 1.08, "r²SCAN": 1.18}, {"member": "H₂", "note": "In 5 of 5 cells, r²SCAN+rVV10 gives 0.21, 0.13, 0.55, 0.20 and 0.54. Doubts: a cell's value may be too low.", "rev-vdW-DF2": 0.28, "r²SCAN": 0.31}, {"member": "HF", "note": "In 5 of 5 cells, r²SCAN+rVV10 gives -0.19, -0.29, 0.19, -0.21 and 0.13. Doubts: a lower path may have been missed; in DFT the gas reacts on its path; a cell's value may be too low.", "PBE0-D3(BJ)": -0.03, "r²SCAN": -0.04}, {"member": "H₂O", "note": "In 5 of 5 cells, r²SCAN+rVV10 gives -0.24, -0.28, -0.02, -0.20 and -0.19. Doubts: a relaxation failed; a cell's value may be too low; a lower path may have been missed.", "rev-vdW-DF2": 0.0, "PBE0-D3(BJ)": -0.01}, {"member": "NH₃", "note": "In 5 of 5 cells, r²SCAN+rVV10 gives -0.09, -0.29, 0.15, 0.09 and 0.16. Doubts: a lower path may have been missed.", "rev-vdW-DF2": 0.14, "PBE0-D3(BJ)": 0.26, "r²SCAN": 0.34}, {"member": "N₂", "rev-vdW-DF2": 0.78, "PBE0-D3(BJ)": 0.77, "r²SCAN": 0.92}, {"member": "O₂", "note": "In 5 of 5 cells, r²SCAN+rVV10 gives 0.40, 0.21, 0.98, 0.40 and 1.00. Doubts: a cell's value is only a lower bound.", "rev-vdW-DF2": 0.56, "PBE0-D3(BJ)": 0.62, "r²SCAN": 0.66}]}, {"quantity": "the barrier to diffusion, which is the highest energy on the lowest endless path minus the lowest site's, in eV", "methods_and_checks": ["Plane-wave PAW DFT in VASP 6.6.1, at Γ, as medians over up to five periodic amorphous cells of about 100 to 150 atoms, each with one whole, neutral molecule or atom of the gas. The cells were quenched by a learned potential, or built by bond switching with an assumed chemistry, and then relaxed by DFT. A learned potential proposed the sites and paths, with N₂ standing in for O₂ and NO, and r²SCAN+rVV10 converged those that decide. The other methods are single points at its structures, and r²SCAN alone lacks long-range dispersion. There is no zero-point or thermal term. Only the whole gas is followed. One that reacts with a film may be held more tightly, or pass through in another form, which these values leave out. r²SCAN+rVV10's medians, with zero-point energy, were compared with measurements by marks that were set beforehand. Plain, melt-quenched amorphous SiO₂ passes, against silica glass. For He, Ne, H₂, O₂, Ar and N₂ the barriers to diffusion are off by 0.11 eV (14%) on average, and the permeabilities, at 200 to 1,000 °C, by a factor of 5. With Kr too, the permeabilities' activation energies are off by 0.16 eV (19%). Ar's barriers are too high, and O₂'s and N₂'s too low. SiO₂ of ordinary density that was built by bond switching is too open: its permeabilities are about 30 times too high, and their activation energies just miss their mark of 25%. A looser set of four barriers to diffusion, whose real films may differ from these cells, is off by 44%, and misses its mark of 35%. He's in amorphous ZrSiO₄ is within 1%, and water's is too low by under 10% in SiO₂ and by about a quarter in porous SiCOH, but H₂'s in hydrogenated carbon is six times too high. Against membranes that probably have pores or defects, with no mark, the activation energies of He and H₂ in SiC:H are six to eight times too high, and in the most methylated SiCOH, He's is about 20% too high and CO₂'s a third of the measured one. So a deposited film may pass a gas far more easily than these cells do. No other member was checked."], "members": [{"member": "He", "note": "In 5 of 5 cells, r²SCAN+rVV10 gives 0.19, 0.15, 0.45, 0.21 and 0.47.", "rev-vdW-DF2": 0.28, "r²SCAN": 0.22}, {"member": "Ar", "note": "In 5 of 5 cells, r²SCAN+rVV10 gives 1.20, 0.79, 1.73, 0.97 and 1.91.", "PBE0-D3(BJ)": 1.3, "r²SCAN": 1.26}, {"member": "H₂", "note": "In 5 of 5 cells, r²SCAN+rVV10 gives 0.36, 0.24, 0.68, 0.35 and 0.69. Doubts: a cell's value may be too low.", "r²SCAN+rVV10": 0.36, "rev-vdW-DF2": 0.41, "PBE0-D3(BJ)": 0.36, "r²SCAN": 0.36}, {"member": "HF", "note": "In 5 of 5 cells, r²SCAN+rVV10 gives 0.50, 0.41, 0.83, 0.58 and 0.79. Doubts: a lower path may have been missed; in DFT the gas reacts on its path; a cell's value may be too low.", "rev-vdW-DF2": 0.6, "r²SCAN": 0.6}, {"member": "H₂O", "note": "Doubts: a relaxation failed; a cell's value may be too low; a lower path may have been missed.", "rev-vdW-DF2": 0.78, "PBE0-D3(BJ)": 0.68}, {"member": "NH₃", "note": "Doubts: a lower path may have been missed.", "r²SCAN+rVV10": 1.37, "rev-vdW-DF2": 1.42, "PBE0-D3(BJ)": 1.38, "r²SCAN": 1.39}, {"member": "N₂", "note": "In 5 of 5 cells, r²SCAN+rVV10 gives 0.94, 0.71, 1.51, 0.89 and 1.65.", "rev-vdW-DF2": 1.05, "PBE0-D3(BJ)": 1.05, "r²SCAN": 1.01}, {"member": "O₂", "note": "Doubts: a cell's value is only a lower bound.", "rev-vdW-DF2": 0.8, "PBE0-D3(BJ)": 0.82, "r²SCAN": 0.75}]}]}